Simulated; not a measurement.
{"formula": "Co2B", "space_group": "I4/mcm", "property": "pair of antisites", "of": {"defect": "B and Co on each other's sites", "charge": 0}, "method": {"name": "r²SCAN supercell, relaxed in a fixed cell", "program": "dft", "known_error": "It wasn't checked against measurement; in seven tests a larger cell changed it by up to 0.34 eV, and may change it by more where the two atoms aren't neighbours or leave their sites."}, "notes": ["Two nearby atoms of unlike elements, from among B and Co, were exchanged in a ferromagnetic supercell of 96 atoms that repeats every 9.9 Å, and all atoms were relaxed in the fixed cell.", "The remaining notes are on the crystal's structure and ground state.", "r²SCAN puts the magnetic metals Cr, Fe and Co too low in energy beside many of their compounds, so one that has been made can seem unstable, most of all where that element is among its competing phases.", "r²SCAN can give a metal moments that are too large, or that the real one lacks, and can choose the wrong order."], "values": {"energy_to_exchange_two_nearby_atoms_eV": 2.86}, "structure": {"cell": {"a": 4.925, "c": 4.256}, "sites": [["Co", "8h", 0.1688, 0.6688, 0], ["B", "4a", 0, 0, 0.25]], "relaxed_in": "r²SCAN", "starting_structure": "a measured one from the Crystallography Open Database"}, "ground_state": {"method": "r²SCAN", "program": "dft", "energy_above_hull_meV_per_atom": 9, "magnetic_order": "ferromagnetic"}, "notes_on_the_results": {"notes": ["The pair is B–Co (2.12 Å), whose exchange takes 2.86 eV.", "The mean distance to the atoms that were nearest to each site goes from 2.12 to 2.44 Å with Co on B's site and from 2.16 to 2.12 Å with B on Co's site. The distances that shorten by 0.4 Å or more, to under 3.6 Å, are 1 B–Co from 2.70 to 1.99 Å, 1 B–Co from 2.59 to 2.03 Å, 1 Co–Co from 3.68 to 2.68 Å, 1 Co–Co from 3.56 to 2.74 Å, 1 Co–Co from 3.56 to 2.85 Å, 1 Co–Co from 3.68 to 2.98 Å and 8 more, which may include new bonds. Besides, 1 B and 1 Co move by 0.8 to 1.1 Å.", "The exchanged atoms' moments: Co +1.5 μB, against +1.4 on its own site. Each is counted in a sphere whose size follows the atom's shortest bond, so part of a change can come from that. It changes the crystal's net moment by −0.32 μB.", "A learned potential (PET-OMat) finds that B–Co (2.12 Å) goes back, so DFT started that pair from the undistorted crystal."]}, "run_times": {"this_property": ["The learned potential PET-OMat, relaxations of a supercell with an antisite pair (96 atoms, 1 defect position): 26 s on 16 vCPUs (AMD EPYC).", "r²SCAN relaxation in a fixed cell, 2 runs (96 atoms, 16 k-points, spin-polarised): 30 min (4 steps) and 3.1 h (13 steps) on 16 vCPUs.", "r²SCAN single point, with its SCF unconverged (96 atoms, 16 k-points, spin-polarised): 25 min on 16 vCPUs (AMD EPYC).", "r²SCAN single point, 2 runs (96 atoms, spin-polarised): 50 min (16 k-points) and 2.7 h (200 k-points) on 32 vCPUs (Intel Xeon).", "r²SCAN single point (6 atoms, 3,200 k-points, spin-polarised): 1.8 min on 16 vCPUs (AMD EPYC).", "r²SCAN single point (6 atoms, 256 k-points, spin-polarised): 10 s on 4 vCPUs (AMD EPYC).", "Together these used 178 vCPU-hours.", "Its runs, timed or not, include those on the perfect crystal."]}}